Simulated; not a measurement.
{"formula": "Tl3Mg2MnCl9", "space_group": "P-3m1", "property": "effective masses", "method": {"name": "r²SCAN+U+rVV10 without spin–orbit coupling or phonons, as the bare bands' conductivity masses, averaged over each edge's carriers at 300 K", "program": "The DFT code and BoltzTraP2 26.3.1", "known_error": "We have no test on magnets, whose masses depend strongly on the functional and the U."}, "notes": ["A carrier's mass is the harmonic mean over directions.", "The distance to the next band is the least at one k-point, among the states within 0.1 eV of the edge.", "The masses are averaged over magnetic domains.", "Spin–orbit coupling on its heavy atoms can change the masses markedly.", "The moments are held in their order, which a real crystal may have lost at 300 K. Another order, even of nearly the same energy, can halve or double a heavy mass.", "These masses can depend strongly on the U, and with the same U two codes differed by a quarter in one of our tests. Real carriers in such a crystal may hop as small polarons, which are left out.", "The remaining notes are on the crystal's structure and ground state.", "In our tests on five chlorides and bromides, the gap in r²SCAN with a U was up to 1.5 eV too narrow.", "With spin–orbit coupling a gap in r²SCAN+U+rVV10 is usually too narrow, so it needn't be nearer the real one than the gap without.", "r²SCAN+U+rVV10 can choose the wrong magnetic order, or give one to a crystal that really has none."], "caution": "The crystal's structure or ground state is in some doubt; see the notes after the results.", "structure": {"cell": {"a": 7.014, "c": 8.591}, "sites": [["Tl", "1a", 0, 0, 0], ["Tl", "2d", "1/3", "2/3", 0.3347], ["Mg", "2d", "1/3", "2/3", 0.8356], ["Mn", "1b", 0, 0, 0.5], ["Cl", "3e", 0.5, 0, 0], ["Cl", "6i", 0.1679, 0.8321, 0.6684]], "relaxed_in": "r²SCAN+U+rVV10 (U = 1.7 eV on Mn)", "starting_structure": "a calculated one from the Alexandria database"}, "values": {"electron_mass_mₑ": 0.43, "electron_density_of_states_mass_mₑ": 0.89, "effective_density_of_conduction_states_at_300_K_per_cm3": 2.1e+19, "distance_to_the_next_conduction_band_of_its_spin_eV": 0.31, "hole_mass_mₑ": 2.3, "hole_masses_by_direction_mₑ": {"in the ab plane": 1.7, "along c": 8.1}, "hole_density_of_states_mass_mₑ": 3.8, "effective_density_of_valence_states_at_300_K_per_cm3": 1.9e+20, "distance_to_the_next_valence_band_of_its_spin_eV": 0.07}, "ground_state": {"method": "r²SCAN+U+rVV10", "program": "dft", "energy_above_hull_meV_per_atom": 16, "magnetic_order": "antiferromagnetic"}, "notes_on_the_results": {"notes": ["The magnetic cell is twice as large as the crystal's primitive cell. That folds the bands, so the next band can be the same one, brought from another wavevector.", "The remaining notes are on the crystal's structure and ground state.", "The spins lie 7.0 Å or more apart and hardly couple, so they would be paramagnetic at all but the lowest temperatures.", "The ground state's band edges weren't searched for again with spin–orbit coupling, so its gap with that may be too wide."]}, "run_times": {"this_property": ["r²SCAN+U+rVV10 single point with band energies, 8 runs (30 atoms, 72 k-points, spin-polarised): from 26 s (bands at 23 k-points) to 3.7 min (bands at 264 k-points) on 16 vCPUs, summing to 14 min.", "BoltzTraP2, band interpolation and Boltzmann transport (30 atoms, 18 bands, 689 irreducible k-points): 22 s on 4 vCPUs (AMD EPYC).", "Together these used 3.8 vCPU-hours."]}}